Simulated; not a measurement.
{"formula": "LaIrAl4", "space_group": "Pmma", "property": "electric field gradients and quadrupole couplings", "method": {"name": "r²SCAN", "program": "dft", "known_error": "These runs use's own PAW data, which differ from the ground state's."}, "notes": ["The gradients are for atoms at rest. Vzz is the tensor's principal value of largest size. A coupling is the size of eQVzz/h, for the isotope's tabulated quadrupole moment Q (Stone, IAEA, INDC(NDS)-0833, 2021). A site's number counts its element's sites in the structure's order.", "Spin–orbit coupling is left out, which can move the gradients at and beside Ir. In our tests it moved some heavy elements' by next to nothing, and Bi's in Bi₂Se₃ by over half."], "caution": "Some of these results are doubtful; see the notes after them.", "structure": {"cell": {"a": 7.788, "b": 4.169, "c": 7.109}, "sites": [["La", "2e", 0.25, 0, 0.3781], ["Ir", "2e", 0.25, 0, 0.8077], ["Al", "2a", 0, 0, 0], ["Al", "2f", 0.25, 0.5, 0.0419], ["Al", "4j", 0.0674, 0.5, 0.7037]], "relaxed_in": "r²SCAN", "starting_structure": "a calculated one from the Open Quantum Materials Database"}, "values": {"sites": {"La": {"Vzz_1e21_V_per_m2": 8.17, "asymmetry": 0.78, "isotope": "139La", "quadrupole_coupling_size_MHz": 40.7, "highest_NQR_line_MHz": 8.15}, "Ir": {"Vzz_1e21_V_per_m2": -11.5, "asymmetry": 0.07, "Vzz_axis": "along b", "isotope": "191Ir", "quadrupole_coupling_size_MHz": 227, "highest_NQR_line_MHz": 113}, "Al1": {"Vzz_1e21_V_per_m2": -6.37, "asymmetry": 0.08, "isotope": "27Al", "quadrupole_coupling_size_MHz": 22.6, "highest_NQR_line_MHz": 6.77}, "Al2": {"Vzz_1e21_V_per_m2": 1.72, "asymmetry": 0.29, "isotope": "27Al", "quadrupole_coupling_size_MHz": 6.08, "highest_NQR_line_MHz": 1.79}, "Al3": {"Vzz_1e21_V_per_m2": 2.25, "asymmetry": 0.71, "isotope": "27Al", "quadrupole_coupling_size_MHz": 7.97, "highest_NQR_line_MHz": 2.21}}}, "ground_state": {"method": "r²SCAN", "program": "dft", "energy_above_hull_meV_per_atom": 44, "magnetic_order": "none"}, "notes_on_the_results": {"notes": ["By Löwdin's projections in the DFT code, Ir's d orbitals hold 8.16 electrons, and dxy + dx²−y² − (dxz + dyz)/2 − dz² is +0.02, with z along the axis of Vzz. These counts move charge from anions to cations, so they compare only between sites with like neighbours, and to about 0.03 electron. A positive imbalance makes Vzz more positive, but uneven p orbitals, which aren't counted, often outweigh it.", "The gradient at Ir is less sure than the known error says.", "At La, Al1, Al2 and Al3, a coarser mesh of k-points may change the gradient by up to a quarter, or by 0.04 × 10²¹ V/m² where it is small."]}, "run_times": {"this_property": ["r²SCAN single point with electric field gradients (12 atoms, 792 k-points): 1.7 min on 4 vCPUs (Intel Xeon).", "r²SCAN single point with electric field gradients on a coarser k-mesh as a check (12 atoms, 400 k-points): 21 s on 4 vCPUs (Intel Xeon).", "r²SCAN single point (12 atoms, 400 k-points): 5 s on 16 vCPUs (AMD EPYC).", "Together these used 9.4 vCPU-minutes."]}}